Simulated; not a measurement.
{"formula": "HfTiInC", "space_group": "P6_3mc", "property": "Bader charges", "method": {"name": "r²SCAN, with Bader's analysis of the density", "program": "our DFT code", "known_error": "In our tests on over 100 crystals, our DFT code's and VASP's mean charges of an element differed by 0.01 e in the median, and by about 0.3 e at most, in perchlorates, where our DFT code's match a calculation with all the electrons."}, "notes": ["A Bader charge is not an oxidation state: in a salt it's usually smaller, and in an alloy it also counts how the atoms share the space.", "Our own script averages the atoms' charges, and gives any maximum of the density on a bond between two like atoms of a non-metal or metalloid to those atoms.", "Electrons between the atoms, as in an electride, count as an atom's unless the density has a maximum there.", "The values leave out spin–orbit coupling."], "structure": {"cell": {"a": 3.229, "c": 14.468}, "sites": [["Hf", "2b", "1/3", "2/3", 0], ["Ti", "2b", "1/3", "2/3", 0.3392], ["In", "2b", "1/3", "2/3", 0.6743], ["C", "2a", 0, 0, 0.4131]], "relaxed_in": "r²SCAN", "starting_structure": "a calculated one from the Open Quantum Materials Database"}, "values": {"mean_charges_e": {"Hf": 1.57, "Ti": 1.5, "In": -0.86, "C": -2.21}, "mean_basin_volumes_Å3": {"Hf": 14.1, "Ti": 10.4, "In": 26.8, "C": 14.0}}, "ground_state": {"method": "r²SCAN", "program": "our DFT code", "energy_above_hull_meV_per_atom": 21, "magnetic_order": "none"}, "run_times": {"this_property": ["Our DFT code, r²SCAN single point with Bader charges (8 atoms, 900 k-points): 33 s on 4 vCPUs (AMD EPYC)."]}}